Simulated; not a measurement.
{"material": "amorphous SiO₂/largely crystalline HfO₂ with an oxide layer of 50% Dy and 50% Zr, at 3.6×10¹⁴ cations/cm²", "family": "thinner and thicker dipole layers between amorphous silica and largely crystalline hafnia", "design": {"dopant": "Dy", "codopant": "Zr", "share": 50, "cations": 4}, "added_cations_1e14_per_cm2": {"Dy": 1.81, "Zr": 1.81}, "method": "Learned potentials made this structure. NEP89 quenched the two films, and PET-MAD relaxed them, and then, with every mass set to 25 u, melted the middle of the stack at 5000 K, held it at 3200 K for 4.5 ps, cooled it to 1400 K in 9 ps and then to 100 K, and relaxed it. r²SCAN in our DFT code at 500 eV (PAW, Γ point, dipole correction) then relaxed it for up to 12 steps, towards 0.12 eV/Å. Atoms tagged 0 stayed where the potentials put them, and those tagged 2 moved as one body. The undoped stacks' and crystalline oxides' values were calculated beforehand in our DFT code, with the same PAW files. A threshold shift is the vacuum step of a blank, which is the same stack with a layer of HfO₂, less this stack's. The learned potential is poor for open 4f shells, so it melted Y in place of Dy, and only the DFT relaxation tells the two apart. There Dy is trivalent, with its 4f electrons held in the core, so their levels are left out of the gap. The blank's layer has as many cations as this one. What HSE06 adds to the blank is taken from a blank with eight. No cell was tested for whether bonds still join the silica to the hafnia.", "check_against_measurements": "At this dose the method failed its check. With La, Al and Y, mean shifts from the blank were 0.165 V off, where predicting no shift gives 0.166, though the three came out in the measured order. From the stack with no layer, which wasn't the check's zero, they were 0.05 V off. The measured values were interpolated or scaled from other doses, and the other elements and quantities are unchecked at this one. Measured with Dy alone, in other stacks: about −0.25 V from a 1 nm cap, of which an unknown share reached the interface (Van Elshocht et al., Journal of Vacuum Science and Technology B 27, 209, 2009). No measured shift was compared for Zr.", "limits": "There is no silicon channel, gate metal or fixed charge, and the layer was put at the interface by hand. The potentials have no explicit long-range electrostatics. PET-MAD's energies favour large dipoles more than r²SCAN's do, so it probably exaggerates differences between layers. The slab's free faces can set its gap. The melt's height is fixed by an assumed volume for each oxide, which the added thickness mostly repeats.", "note": "This is one small glass. Its step scatters from glass to glass by 0.6 to 1.2 V, depending on the layer, so only the mean of many is a prediction. A state's shares are as our DFT code divides it among the atoms, and another division would give other shares.", "caution": "Some of these results are doubtful; see the notes after them.", "zero_of_the_shifts": "The blank only adds HfO₂ to HfO₂, which should shift nothing, yet its vacuum step lies 0.21 ± 0.05 V from that of the stack with no layer, for an unknown cause. So the zero of these shifts is unsure by about that much, and those from the blank were mostly more negative than the measured ones. This layer's mean shift is negative from the blank and positive from the stack with no layer, so the calculation doesn't show which way it moves a threshold.", "threshold_shift_of_all_cells_V": {"mean": -0.064, "standard_error": 0.065, "cells": 128, "mean_from_the_stack_with_no_layer": 0.15}, "r2SCAN": {"vacuum_step_hafnia_less_silica_eV": -2.521, "slab_gap_eV": 3.945, "highest_filled_state_shares": {"Si": 0.03, "O": 0.95, "Hf": 0.01, "Zr": 0.0, "Dy": 0.01}, "lowest_empty_state_shares": {"Si": 0.0, "O": 0.4, "Hf": 0.59, "Zr": 0.0, "Dy": 0.0}, "threshold_shift_V": 1.509, "largest_force_left_eV_per_angstrom": 0.115, "dopants": {"Dy": {"effective_coordination_number": 5.7, "oxygen_bond_angstrom": 2.258, "share_of_its_oxygens_on_Si": 0.5, "share_of_its_oxygens_on_Hf": 0.83}, "Zr": {"effective_coordination_number": 5.91, "oxygen_bond_angstrom": 2.099, "share_of_its_oxygens_on_Si": 0.18, "share_of_its_oxygens_on_Hf": 0.82}}, "Si_O_Si_bridges": 42, "oxygens_on_one_Si": 12, "O_O_bonds": 0}, "structure_from_the_learned_potentials": {"cell_angstrom": [10.5, 10.5, 27.0], "elements": "Si O Si Si Si O O O O Si O O Si O O O O O Si O O Si O O Si Si O Si O Si O O O O Si O O Si O Si O O O Si Si O Si Si Si O Si O O O Si O O O O O O O O Si O O O O O Si O O Hf O Hf O O O O O O Hf O O O Hf Hf O Hf O O Hf Hf Hf O O Hf O Hf O O Hf Hf Hf O Hf O O O Hf O O Hf Hf Hf O O O O O O Hf O O Hf O O O O O O O O O O Hf O O Hf Hf O O O O O Zr Dy Zr O Dy O O O O O", "tags": "00001001110001000001110011011001110110111000011011000011100110111100100022121212221221212222211121112112212222112212212112211122222111111211111111111111111", "positions_angstrom": [[8.664, 9.329, 6.001], [10.185, 8.838, 5.94], [7.684, 6.596, 5.854], [7.259, 2.282, 8.28], [7.746, 7.777, 11.463], [2.057, 10.131, 5.922], [5.978, 1.662, 7.486], [2.318, 5.537, 10.584], [3.78, 6.886, 12.14], [2.641, 2.287, 8.937], [9.453, 3.037, 5.007], [3.985, 9.291, 7.397], [4.941, 5.082, 6.027], [0.259, 10.121, 9.91], [10.035, 4.465, 7.256], [1.264, 8.725, 7.986], [8.048, 9.364, 7.521], [1.68, 3.224, 8.053], [7.469, 8.053, 8.321], [4.89, 0.077, 12.368], [3.627, 7.379, 9.378], [1.993, 9.216, 12.476], [6.226, 5.941, 5.511], [8.746, 0.332, 5.391], [5.124, 4.314, 8.982], [3.734, 6.33, 10.645], [8.416, 2.32, 7.165], [8.083, 1.417, 11.033], [3.999, 3.142, 9.232], [5.539, 1.998, 5.94], [4.389, 0.881, 5.67], [0.387, 7.36, 9.988], [7.98, 7.897, 9.844], [7.964, 1.475, 9.429], [3.386, 0.126, 6.712], [1.787, 1.77, 10.246], [0.169, 4.803, 9.624], [2.026, 5.938, 5.875], [7.219, 0.079, 11.299], [5.778, 9.809, 11.265], [6.622, 3.671, 8.896], [6.88, 1.986, 5.018], [7.811, 8.13, 5.253], [4.512, 8.522, 8.698], [0.859, 4.606, 8.17], [7.527, 2.695, 11.8], [0.656, 0.807, 10.966], [1.22, 8.806, 6.364], [0.751, 5.922, 10.636], [4.959, 5.322, 10.253], [9.922, 4.499, 5.627], [8.8, 5.603, 5.232], [1.813, 5.718, 7.476], [5.887, 7.891, 8.18], [0.539, 4.415, 14.588], [9.72, 1.473, 11.334], [3.56, 7.452, 16.039], [4.932, 5.23, 7.631], [3.539, 5.602, 5.409], [2.224, 8.882, 10.867], [1.318, 0.207, 12.362], [0.9, 5.006, 5.111], [4.982, 9.651, 9.841], [1.093, 8.763, 9.622], [6.227, 8.29, 11.694], [9.688, 5.414, 14.578], [4.967, 3.49, 5.716], [1.839, 7.519, 5.622], [8.042, 6.337, 12.203], [8.409, 1.913, 5.594], [7.998, 6.759, 7.469], [3.024, 1.074, 7.955], [6.222, 5.348, 20.467], [7.333, 3.598, 20.176], [2.048, 8.886, 16.627], [10.054, 0.096, 19.979], [5.144, 5.338, 18.289], [7.664, 1.849, 21.99], [0.031, 5.772, 12.057], [4.855, 1.846, 21.942], [10.054, 3.591, 19.975], [3.557, 0.095, 21.566], [3.861, 3.334, 16.032], [2.085, 0.095, 20.174], [7.335, 0.1, 20.177], [9.738, 7.255, 13.356], [0.97, 1.845, 20.456], [6.422, 6.89, 16.533], [0.972, 8.845, 20.458], [2.413, 8.846, 21.988], [2.412, 1.848, 21.982], [8.809, 3.595, 21.564], [0.971, 5.344, 20.457], [7.113, 1.646, 16.448], [8.429, 0.114, 16.155], [0.704, 1.908, 18.269], [6.222, 8.85, 20.465], [8.487, 7.543, 15.083], [10.16, 7.092, 17.796], [0.137, 3.301, 13.532], [4.806, 0.098, 19.982], [4.777, 7.225, 17.738], [3.23, 6.722, 14.054], [8.809, 0.098, 21.565], [7.666, 5.346, 21.993], [10.109, 3.683, 17.86], [10.107, 1.846, 21.935], [4.856, 5.347, 21.941], [2.084, 7.095, 20.175], [6.219, 1.849, 20.466], [3.39, 0.027, 16.038], [0.776, 0.028, 16.336], [3.558, 7.094, 21.567], [3.555, 3.595, 21.566], [9.854, 0.082, 17.704], [10.052, 7.094, 19.975], [4.855, 8.845, 21.938], [7.293, 4.386, 14.222], [2.412, 5.345, 21.987], [5.907, 1.72, 14.632], [6.058, 1.808, 18.259], [8.811, 7.096, 21.566], [7.665, 8.852, 21.992], [3.414, 8.863, 18.145], [4.517, 0.056, 17.924], [6.421, 3.712, 16.486], [4.804, 7.096, 19.982], [10.107, 5.344, 21.932], [4.804, 3.596, 19.983], [2.084, 3.597, 20.17], [10.107, 8.841, 21.934], [0.725, 5.367, 18.396], [0.781, 8.887, 18.338], [5.995, 8.808, 18.259], [3.483, 1.803, 18.119], [7.825, 5.701, 15.644], [8.904, 5.365, 17.295], [7.334, 7.099, 20.182], [4.79, 3.422, 17.834], [5.433, 3.706, 14.685], [0.652, 3.665, 16.089], [8.829, 8.672, 17.717], [8.768, 2.171, 17.529], [0.749, 7.438, 16.21], [1.83, 5.353, 14.33], [7.253, 8.836, 16.271], [2.083, 1.881, 16.442], [4.85, 10.294, 14.34], [4.663, 5.436, 14.271], [8.844, 4.171, 12.539], [1.043, 8.069, 13.171], [5.908, 0.016, 16.469], [8.897, 8.634, 12.253], [6.108, 8.901, 14.567], [3.158, 9.076, 13.654]]}, "structure_after_r2SCAN": {"cell_angstrom": [10.5, 10.5, 27.0], "elements": "Si O Si Si Si O O O O Si O O Si O O O O O Si O O Si O O Si Si O Si O Si O O O O Si O O Si O Si O O O Si Si O Si Si Si O Si O O O Si O O O O O O O O Si O O O O O Si O O Hf O Hf O O O O O O Hf O O O Hf Hf O Hf O O Hf Hf Hf O O Hf O Hf O O Hf Hf Hf O Hf O O O Hf O O Hf Hf Hf O O O O O O Hf O O Hf O O O O O O O O O O Hf O O Hf Hf O O O O O Zr Dy Zr O Dy O O O O O", "tags": "00001001110001000001110011011001110110111000011011000011100110111100100022121212221221212222211121112112212222112212212112211122222111111211111111111111111", "positions_angstrom": [[8.664, 9.329, 6.001], [10.185, 8.838, 5.94], [7.684, 6.596, 5.854], [7.259, 2.282, 8.28], [7.773, 7.868, 11.454], [2.057, 10.131, 5.922], [5.978, 1.662, 7.486], [2.326, 5.549, 10.623], [3.82, 7.038, 12.011], [2.648, 2.29, 8.927], [9.453, 3.037, 5.007], [3.985, 9.291, 7.397], [4.941, 5.082, 6.027], [0.208, 10.166, 9.876], [10.035, 4.465, 7.256], [1.264, 8.725, 7.986], [8.048, 9.364, 7.521], [1.68, 3.224, 8.053], [7.469, 8.053, 8.321], [4.798, 0.158, 12.192], [3.608, 7.364, 9.316], [1.998, 9.293, 12.343], [6.226, 5.941, 5.511], [8.746, 0.332, 5.391], [5.128, 4.309, 8.971], [3.741, 6.344, 10.584], [8.416, 2.32, 7.165], [8.056, 1.454, 11.004], [4.006, 3.139, 9.239], [5.539, 1.998, 5.94], [4.389, 0.881, 5.67], [0.431, 7.419, 10.006], [8.011, 7.932, 9.836], [7.937, 1.427, 9.404], [3.386, 0.126, 6.712], [1.786, 1.793, 10.238], [0.178, 4.842, 9.623], [2.026, 5.938, 5.875], [7.214, 0.119, 11.337], [5.779, 9.853, 11.201], [6.633, 3.675, 8.893], [6.88, 1.986, 5.018], [7.811, 8.13, 5.253], [4.512, 8.522, 8.698], [0.859, 4.606, 8.17], [7.462, 2.757, 11.686], [0.611, 0.86, 10.917], [1.22, 8.806, 6.364], [0.763, 5.97, 10.625], [4.96, 5.312, 10.253], [9.922, 4.499, 5.627], [8.8, 5.603, 5.232], [1.813, 5.718, 7.476], [5.887, 7.891, 8.18], [0.461, 4.519, 14.359], [9.689, 1.542, 11.292], [3.367, 7.564, 15.817], [4.932, 5.23, 7.631], [3.539, 5.602, 5.409], [2.272, 9.034, 10.742], [1.251, 0.243, 12.316], [0.9, 5.006, 5.111], [4.994, 9.67, 9.788], [1.078, 8.83, 9.588], [6.24, 8.352, 11.655], [9.573, 5.457, 14.431], [4.967, 3.49, 5.716], [1.839, 7.519, 5.622], [8.04, 6.442, 12.216], [8.409, 1.913, 5.594], [7.998, 6.759, 7.469], [3.024, 1.074, 7.955], [6.079, 5.526, 20.13], [7.191, 3.776, 19.839], [1.906, 9.061, 16.302], [9.912, 0.274, 19.642], [4.86, 5.491, 17.941], [7.521, 2.027, 21.653], [-0.004, 5.853, 12.019], [4.712, 2.024, 21.605], [9.911, 3.769, 19.638], [3.415, 0.273, 21.228], [3.75, 3.372, 15.638], [1.943, 0.273, 19.836], [7.192, 0.278, 19.84], [9.788, 7.34, 13.365], [0.827, 2.023, 20.119], [6.276, 7.033, 16.331], [0.829, 9.024, 20.121], [2.271, 9.024, 21.651], [2.27, 2.026, 21.645], [8.667, 3.774, 21.226], [0.829, 5.522, 20.12], [6.996, 1.82, 16.126], [8.296, 0.267, 15.885], [0.559, 2.055, 17.957], [6.08, 9.028, 20.128], [8.414, 7.622, 15.028], [9.967, 7.268, 17.406], [0.094, 3.386, 13.316], [4.663, 0.276, 19.646], [4.607, 7.391, 17.45], [3.136, 6.853, 13.862], [8.666, 0.276, 21.228], [7.523, 5.525, 21.656], [9.969, 3.866, 17.553], [9.965, 2.025, 21.598], [4.713, 5.525, 21.604], [1.941, 7.274, 19.838], [6.077, 2.027, 20.129], [3.264, 0.186, 15.757], [0.636, 0.193, 16.013], [3.415, 7.273, 21.23], [3.413, 3.774, 21.229], [9.725, 0.286, 17.387], [9.91, 7.272, 19.638], [4.713, 9.023, 21.601], [7.209, 4.438, 13.962], [2.27, 5.523, 21.65], [5.856, 1.84, 14.336], [5.912, 2.0, 17.931], [8.669, 7.274, 21.229], [7.523, 9.03, 21.655], [3.266, 9.06, 17.84], [4.369, 0.241, 17.615], [6.256, 3.895, 16.158], [4.662, 7.274, 19.645], [9.965, 5.522, 21.595], [4.662, 3.774, 19.646], [1.942, 3.775, 19.833], [9.965, 9.019, 21.597], [0.577, 5.583, 18.048], [0.662, 9.009, 17.988], [5.849, 8.994, 17.96], [3.319, 1.982, 17.813], [7.607, 5.793, 15.402], [8.708, 5.486, 17.051], [7.191, 7.277, 19.845], [4.619, 3.586, 17.467], [5.313, 3.823, 14.304], [0.58, 3.798, 15.853], [8.695, 8.883, 17.513], [8.641, 2.36, 17.203], [0.53, 7.67, 15.78], [1.758, 5.456, 14.138], [7.125, 8.978, 16.08], [1.946, 2.025, 16.122], [4.79, 10.434, 14.156], [4.643, 5.637, 14.158], [8.787, 4.271, 12.351], [1.129, 8.054, 12.972], [5.789, 0.194, 16.192], [8.941, 8.703, 12.246], [6.012, 9.001, 14.371], [3.118, 9.18, 13.553]]}, "notes_on_the_results": {"known_limit": "Where our DFT code holds a lanthanide's 4f shell in the core, it uses pslibrary's PAW files with an added f projector. That projector was set by agreement with VASP, so a repeat in VASP isn't wholly independent. "}, "run_times": ["melt and quench of 2 cells with the learned potential PET-MAD, 64 runs (155 atoms): 1,913 to 5,503 s each on 4 vCPUs (AMD EPYC, Intel Xeon).", "r²SCAN relaxation in our DFT code, 128 runs (155 atoms): 96 to 713 s each on 16 vCPUs (AMD EPYC, Intel Xeon).", "HSE06 single point in our DFT code, 4 runs (155 atoms): 552 to 812 s each on 16 vCPUs (AMD EPYC)."]}